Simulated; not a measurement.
{"formula": "V2MoS6", "space_group": "C2/m", "property": "altermagnetism and spin splitting", "method": {"name": "r²SCAN+rVV10", "program": "dft", "known_error": "Its classing of a given order agreed with a second analysis for all 137 antiferromagnets in our tests, so it is as sure as the calculated order and structure."}, "notes": ["The remaining notes are on the crystal's structure and ground state.", "Without a U, r²SCAN+rVV10 can turn an insulating sulfide or selenide with moments into a metal, as r²SCAN did GaV₄S₈ in our tests, though most such metals had no gap in HSE06 either.", "r²SCAN+rVV10 can give a metal moments that are too large, or that the real one lacks, and can choose the wrong order."], "values": {"is_altermagnet": false, "largest_spin_moment_within_a_sphere_μB": 0.58}, "structure": {"cell": {"a": 15.209, "b": 3.187, "c": 7.07, "beta": 110.52}, "sites": [["V", "4i", 0.346, 0, 0.6932], ["Mo", "2a", 0, 0, 0], ["S", "4i", 0.1689, 0, 0.0823], ["S", "4i", 0.1733, 0, 0.5653], ["S", "4i", 0.502, 0, 0.7438]], "relaxed_in": "r²SCAN+rVV10", "starting_structure": "a calculated one from the Alexandria database"}, "ground_state": {"method": "r²SCAN+rVV10", "program": "dft", "energy_above_hull_meV_per_atom": 112, "magnetic_order": "antiferromagnetic"}, "notes_on_the_results": {"notes": ["In the calculated order, spins are parallel out to 3.60 Å, and opposed in all of the V–V pairs at 5.15 Å and in none at 5.77 Å. The real crystal's pattern can be another.", "It isn't an altermagnet, since a translation takes one spin's atoms to the other's, which makes the two spins' bands the same at every k-point. None of the orders that were searched is one."]}}